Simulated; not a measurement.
{"defect": "a vacancy of O", "passivant": "2 H", "place": "0.6 Å into the amorphous SiO₂ from interface 1, orthorhombic Hf₀.₅Zr₀.₅O₂(100) under amorphous SiO₂", "stack": "orthorhombic Hf₀.₅Zr₀.₅O₂(100) on amorphous SiO₂", "series": ["the passivants of one O vacancy (at O145, a vacancy of O) in a stack of orthorhombic Hf₀.₅Zr₀.₅O₂(100) on amorphous SiO₂, by the passivant", "2 H at the O vacancy of amorphous SiO₂ in a stack of orthorhombic Hf₀.₅Zr₀.₅O₂(100) on amorphous SiO₂, by its depth at interface 1, orthorhombic Hf₀.₅Zr₀.₅O₂(100) under amorphous SiO₂"], "model": "The clean cell has 261 atoms and is 11.3 × 11.3 Å in the plane. It repeats 13 Å of orthorhombic Hf₀.₅Zr₀.₅O₂ and 13 Å of amorphous SiO₂, with no vacuum. The periodic stack has 13 Å of orthorhombic Hf₀.₅Zr₀.₅O₂(100), at its own lattice, and 13 Å of amorphous SiO₂, with two abrupt interfaces and no hydrogen. The crystal's longest axis is normal to the interfaces, so it is polarised along them, and not across them. The glass was melted and quenched between the crystal's faces, with springs to keep the crystal whole, on the learned potential NEP89, and then annealed on the learned potential PET-MAD, while a restraint kept the layers from polarising along the normal. This one was chosen from 8 that r²SCAN relaxed, by their energies, gaps, built-in fields and odd coordinations. It was made with Hf, of which Zr then replaced half, in an ordered pattern. r²SCAN aged it by keeping whichever of 252 local disturbances lowered it, and relaxed its atoms and its period. It is one model of many possible local structures.", "method": "Plane-wave PAW DFT in our DFT code, with waves that fade out about a cutoff of 510 eV and end at 561, the one k-point (¼, ¼, ¼) and 0.01 eV of Gaussian smearing. The meta-GGA r²SCAN and the screened hybrid HSE06 each relaxed all the atoms, at a fixed lattice. The learned potential PET-MAD, which knows no charge, relaxed 94 starts of the bare defect and 102 with the passivant, and proposed their forms. Rough neutral single points, and then the relaxed states' orbitals, suggested which charges could be stable with the Fermi level between about -0.5 and 6.9 eV on HSE06's scale below. No charge past ±4 was tried, nor past ±2 in a cell that differs from the clean one only by an O atom or an added H. r²SCAN relaxed the likeliest forms, and any that were built by rule, with the charge +2, +1 or 0 when bare and +4, +3, +2, +1 or 0 with the passivant. In each charge that the bare defect or the passivated one held, it also relaxed any new form among the lowest two that another learned potential found from those forms and 32 or more distortions. For the bare and the passivated defect that search had two rounds, whose starts and forms are counted together, repeats included. The second had more and other distortions, and handed up to twice as many forms to r²SCAN. HSE06 relaxed the lowest of them, and further starts. Each charge's lowest state was then solved again with a free spin and a search for lower electronic states. A charge counts only if it stays at the defect, and its periodic images are removed by this study's own solution of Komsa and Pasquarello's model for layered dielectrics. The single points are only of the charges that HSE06 holds. So small a cell can't show a shallow level. A layer's band edges are calculated apart, in the same functional on a k-mesh, and lined up by the potential at its inner atoms. They are the bulk material's, and lack a thin layer's confinement, though a monolayer's are those of the lone sheet. A crystal's have r²SCAN's shift from spin–orbit coupling, which nothing else has, and a glass's lie in the tails of its bands. No energy has vibrations or temperature.", "known_errors": "Against 10 measured activation energies of H₂'s reaction with dangling bonds and of the H's loss, with zero-point terms, HSE06 was 0.35 eV off on average (16% of their size). That missed our marks, but beat predicting no change between like cases. The others' mean misses were: HISS 0.36 eV (17%), r²SCAN 0.39 eV (18%). At the Si and Ge of a channel, its barriers counted from H₂ in the gas were on average 0.33 eV too low (21%), and its energies to free an H atom 0.48 eV too high (18%). Some of the measured barriers count from H₂ dissolved in the oxide, which could move that first error by 0.1 eV (6%) either way. Those are all in Si, SiGe, SiC or SiO₂, and no other material's, passivant's or step's energy was checked. r²SCAN's anharmonic X–H stretches were on average 2.6% from 12 measured ones, some of them on free surfaces. That failed our check, as it did no better between like cases than predicting no change. Against 10 measured levels of dangling bonds at Si and SiC under SiO₂, HSE06 was 0.58 eV off on average (28% of the gap). That failed our check, as it did no better between like cases than predicting no change. On Si its +1/0 levels were on average 0.31 eV too low (28%), and its 0/−1 levels 0.13 eV too high (12%). On SiC those of a C adatom over a second-layer C, which may not be the measured centre, were 2.01 eV too high (62%). Against 46 measured levels of main-group defects in bulk crystals, placed in the middle of such stacks' channels, HSE06 gave a value for 43, and was 0.13 eV off on average (7% of the gap). That missed our marks, but beat predicting no change between like cases. Against 24 measured levels of transition metals placed likewise, HSE06 was 0.18 eV off on average (13% of the gap). That passed our check. Against 9 measured levels in insulators, which are less surely assigned, HSE06 gave a value for 7, and was 0.54 eV off on average (8% of the insulator's calculated gap), mostly too low. That missed our marks, but beat predicting no change between like cases. Against 36 measured valence offsets at insulators, HSE06 was 0.73 eV off on average (36% of their size), mostly too low. That missed our marks, but beat predicting no change between like cases. HSE06's isotropic hyperfine couplings were a median of 22% from 9 measured ones. That missed our marks, but beat predicting no change between like cases. A 4×4 k-mesh moved r²SCAN's formation energies of seven defects by up to 0.03 eV (about 1%) in a stack on Si that is 12 Å wide, and a Si vacancy's by 0.18 eV (about 5%) in one of 11 Å. The search for forms had one round unless the method says two, and it can miss a lower one, above all in a glass. After one round, a harder search put some charge over 0.1 eV lower in r²SCAN in 18 of 70 random defects, by 0.55 eV on average (19% of those formation energies) and up to 1.3. After two, a third round did so in 8 of 50 others, by 0.47 eV on average (23% of those formation energies) and up to 1.0. A state with fewer than two unpaired electrons had our DFT code's light search for lower electronic states, and its standard one lowered none of 180 such states. In 139 defects, VASP's r²SCAN levels on the same structures differed by 0.02 eV on average (0.8% of the first layer's HSE06 gap). In 73 cases drawn at random, a wider search from another seed found a passivated form over 0.1 eV lower in r²SCAN for 21, by up to 3.44 eV (74% of its binding energy). In 69 cases, VASP's r²SCAN binding energy on the same structures differed by 0.03 eV on average (0.5%).", "notes": ["In HSE06's charge +4 the passivant has left the vacancy's neighbours, and bonds only to O128 and O229. That charge's energies and levels are those of the open vacancy with the passivant beside it.", "The lone interstitial: In HSE06's charge +1 it brings the new bond O124–H262. In HSE06's charge −1 it brings the new bonds Zr2–H262 and Si174–H262.", "Bare: In HSE06 these atoms have left their sites in the clean stack, by up to 2.1 Å: in charge +2, O135. The energies and levels of such a charge include that rearrangement.", "Bare: The defect may have further levels in its own layer's wider gap, since a charge whose orbital lies in the bands of orthorhombic Hf₀.₅Zr₀.₅O₂ can't be kept on it here.", "Bare: At a level outside the gap of orthorhombic Hf₀.₅Zr₀.₅O₂, one of the two charges would in time give its carrier to those bands. It stays at the defect here, since this thin cell's gap is wider or its own atoms hold it.", "With the passivant: In HSE06 these atoms have left their sites in the clean stack, by up to 2.0 Å: in charge +4, O135. The energies and levels of such a charge include that rearrangement.", "With the passivant: The defect may have further levels in its own layer's wider gap, since a charge whose orbital lies in the bands of orthorhombic Hf₀.₅Zr₀.₅O₂ can't be kept on it here.", "The interstitial H that some binding energies count from isn't at the named place in every charge. In HSE06 its charge +1 lies 0.4 Å into the orthorhombic Hf₀.₅Zr₀.₅O₂ and its charge −1 lies 0.4 Å into the amorphous SiO₂."], "conventions": "Edges, levels and orbitals count from each functional's own valence edge of orthorhombic Hf₀.₅Zr₀.₅O₂, where that layer comes nearest to the bare defect, though a lone interstitial inside that layer counts from the edge at its own place. A built-in field makes that edge vary with depth, which moves any energy that changes the charge. A binding energy is what it takes to remove the passivant, and a reaction energy is negative where passivation gives energy off. An energy at an edge or at mid-gap has the Fermi level there in orthorhombic Hf₀.₅Zr₀.₅O₂, and each defect in its lowest held charge. Atoms keep their numbers in the clean stack, added ones follow those, and z runs across the layers. Each near atom is at its periodic image nearest the defect, so a bond may cross the cell's edge. An IAO charge is an atom's charge in our DFT code's intrinsic atomic orbitals.", "band_edges_eV": {"HSE06": {"orthorhombic Hf₀.₅Zr₀.₅O₂": {"valence": 0.0, "conduction": 5.57}, "amorphous SiO₂": {"valence": -0.55, "conduction": 6.92}}, "HISS": {"orthorhombic Hf₀.₅Zr₀.₅O₂": {"valence": 0.0, "conduction": 6.44}, "amorphous SiO₂": {"valence": -0.59, "conduction": 7.95}}, "TASK": {"orthorhombic Hf₀.₅Zr₀.₅O₂": {"valence": 0.0, "conduction": 5.2}, "amorphous SiO₂": {"valence": -0.54, "conduction": 7.95}}, "r²SCAN": {"orthorhombic Hf₀.₅Zr₀.₅O₂": {"valence": 0.0, "conduction": 4.45}, "amorphous SiO₂": {"valence": -0.46, "conduction": 5.91}}, "G₀W₀ from HSE06, in the bulk crystal, on HSE06's scale, with no like correction to the defect's levels": {"known_error": "G₀W₀'s edges aren't shown to be better than the hybrids'. It has no vertex terms or vibrations, its gap of Si is 1.41 eV, or 26% over the 1.12 measured at room temperature, and a start from r²SCAN made seven crystals' gaps 6 to 15% narrower.", "orthorhombic Hf₀.₅Zr₀.₅O₂": {"valence": -0.77, "conduction": 5.62}}}, "binding_energy_eV": {"against 2 free H atoms": {"with both in charge +2": {"HSE06": 4.27, "HISS": 4.43, "r²SCAN": 4.53}, "with both in charge +1": {"HSE06": 5.1, "HISS": 5.25, "r²SCAN": 5.19}, "with both in charge 0": {"HSE06": 4.76, "HISS": 4.94, "r²SCAN": 5.0}, "at the valence edge": {"HSE06": 10.54, "HISS": 11.75, "r²SCAN": 8.97}, "at mid-gap": {"HSE06": 4.98, "HISS": 5.31, "r²SCAN": 4.53}, "at the conduction edge": {"HSE06": 4.76, "HISS": 4.94, "r²SCAN": 5.0}}, "against 2 separate atoms of interstitial H, as found at one place 2.8 Å into the amorphous SiO₂": {"at the valence edge, where HSE06 gives that the charge +1": {"HSE06": -0.01, "r²SCAN": -0.08}, "at mid-gap, where HSE06 gives that the charge +1": {"HSE06": -0.01, "r²SCAN": -0.08}, "at the conduction edge, where HSE06 gives that the charge −1": {"HSE06": -1.31, "r²SCAN": -0.56}}}, "reaction_energy_at_mid-gap_eV": {"exchanging atoms with H₂ molecules": {"r²SCAN": 0.14}}, "effect on the gap of orthorhombic Hf₀.₅Zr₀.₅O₂": {"bare, it has a deep level in the gap; with the passivant, it has a deep level in the gap, but in charge +4 the passivant has left the vacancy": ["HSE06", "HISS", "TASK", "r²SCAN"]}, "lowest_held_charges_as_the_Fermi_level_rises_through_that_gap": {"bare": {"HSE06": ["+2", "0"], "HISS": ["+2", "0"], "TASK": ["+2", "0"], "r²SCAN": ["+2", "0"]}, "passivated": {"HSE06": ["+4", "+2", "0"], "HISS": ["+4", "+2", "0"], "TASK": ["+4", "+2", "0"], "r²SCAN": ["+4", "+2", "0"]}}, "charge_transition_levels_eV": {"bare": {"+2/+1, which are never the lowest together in HSE06": {"HSE06": 5.61, "HISS": 6.26, "TASK": 5.52, "r²SCAN": 4.62}, "+2/0": {"HSE06": 4.19, "HISS": 4.89, "TASK": 3.93, "r²SCAN": 3.35}, "+1/0, which are never the lowest together in HSE06": {"HSE06": 2.77, "HISS": 3.52, "TASK": 2.33, "r²SCAN": 2.07}}, "passivated": {"+4/+2": {"HSE06": 3.13, "HISS": 3.66, "TASK": 2.76, "r²SCAN": 2.22}, "+2/+1, which are never the lowest together in HSE06": {"HSE06": 4.78, "HISS": 5.44, "TASK": 4.43, "r²SCAN": 3.95}, "+2/0": {"HSE06": 3.95, "HISS": 4.63, "TASK": 3.28, "r²SCAN": 3.11}, "+1/0, which are never the lowest together in HSE06": {"HSE06": 3.11, "HISS": 3.83, "TASK": 2.12, "r²SCAN": 2.26}}}, "agreement_of_the_functionals": {"spread_of_the_binding_energy_at_mid-gap": "0.78 eV, or 16% of HSE06's binding energy", "all_give_the_reaction_with_the_elements_one_sign": false}, "bare_at_mid-gap_in_HSE06": [{"charge": "+2", "net_spin_moment_mu_B": 0, "atoms": [{"atom": "Si154", "bonds_angstrom": {"O141": 1.589, "O237": 1.618, "O135": 1.62, "O242": 1.641}, "bond_angles_degrees": [98.0, 104.8, 110.7, 111.0, 113.3, 117.8], "iao_charge": 1.78, "iao_charge_in_the_clean_stack": 1.77}, {"atom": "Hf48", "bonds_angstrom": {"O197": 1.943, "O118": 1.988, "O128": 2.005, "O241": 2.107, "O107": 2.161}, "iao_charge": 1.6, "iao_charge_in_the_clean_stack": 1.65}, {"atom": "Zr34", "bonds_angstrom": {"O100": 1.991, "O73": 2.045, "O84": 2.06, "O55": 2.071, "O105": 2.176, "O70": 2.234}, "iao_charge": 1.6, "iao_charge_in_the_clean_stack": 1.6}, {"atom": "O115", "bonds_angstrom": {"Zr43": 1.985, "Hf49": 2.146, "Hf38": 2.334}, "bond_angles_degrees": [101.3, 127.2, 130.0], "iao_charge": -0.8, "iao_charge_in_the_clean_stack": -0.81}, {"atom": "Zr42", "bonds_angstrom": {"O243": 1.936, "O130": 2.06, "O132": 2.096, "O118": 2.127, "O106": 2.189, "O98": 2.227}, "iao_charge": 1.64, "iao_charge_in_the_clean_stack": 1.64}, {"atom": "O197", "bonds_angstrom": {"Si175": 1.615, "Hf48": 1.943}, "bond_angles_degrees": [146.5], "iao_charge": -0.83, "iao_charge_in_the_clean_stack": -0.84}, {"atom": "Hf46", "bonds_angstrom": {"O243": 1.964, "O117": 2.037, "O121": 2.05, "O225": 2.073, "O233": 2.163, "O103": 2.447}, "iao_charge": 1.6, "iao_charge_in_the_clean_stack": 1.56}, {"atom": "O98", "bonds_angstrom": {"Zr31": 2.046, "Hf37": 2.077, "Zr42": 2.227}, "bond_angles_degrees": [107.4, 124.0, 128.3], "iao_charge": -0.79, "iao_charge_in_the_clean_stack": -0.81}], "distances_across_the_defect_angstrom": {"Si154–Hf48": 4.36}, "new_bonds_angstrom": {"Hf49–O250": 2.23, "O135–Si154": 1.62, "O135–Si169": 1.62, "Si159–O205": 1.64}, "broken_bonds_angstrom": {"Zr34–O115": 3.19, "Zr42–O197": 3.48, "Hf46–O98": 2.9, "Hf49–O205": 3.5, "Hf50–O135": 3.2, "O135–Si159": 3.38, "Si169–O242": 2.75}, "largest_move_of_a_host_atom_angstrom": {"within 5 Å": 2.1, "beyond": 0.8}, "included_correction_for_periodic_images_eV": 0.1}], "passivated_in_HSE06": [{"charge": "+4", "net_spin_moment_mu_B": 0, "atoms": [{"atom": "H262", "bonds_angstrom": {"O128": 1.018}, "iao_charge": 0.36}, {"atom": "H263", "bonds_angstrom": {"O229": 0.975}, "iao_charge": 0.41}, {"atom": "Si154", "bonds_angstrom": {"O141": 1.582, "O135": 1.612, "O237": 1.616, "O242": 1.66}, "bond_angles_degrees": [98.2, 105.8, 111.1, 111.1, 112.8, 116.7], "iao_charge": 1.79, "iao_charge_in_the_clean_stack": 1.77}, {"atom": "Hf48", "bonds_angstrom": {"O197": 1.944, "O118": 1.958, "O241": 2.034, "O128": 2.05, "O107": 2.145}, "iao_charge": 1.63, "iao_charge_in_the_clean_stack": 1.65}, {"atom": "Zr33", "bonds_angstrom": {"O106": 2.039, "O80": 2.046, "O82": 2.062, "O97": 2.085, "O56": 2.128, "O61": 2.249}, "iao_charge": 1.62, "iao_charge_in_the_clean_stack": 1.59}, {"atom": "O118", "bonds_angstrom": {"Hf48": 1.958, "Zr42": 2.095, "Hf37": 2.258}, "bond_angles_degrees": [105.9, 108.2, 127.3], "iao_charge": -0.76, "iao_charge_in_the_clean_stack": -0.82}, {"atom": "Zr34", "bonds_angstrom": {"O100": 2.008, "O73": 2.042, "O55": 2.043, "O84": 2.048, "O70": 2.227, "O105": 2.256}, "iao_charge": 1.6, "iao_charge_in_the_clean_stack": 1.6}, {"atom": "O115", "bonds_angstrom": {"Zr43": 1.957, "Hf49": 2.082, "Hf38": 2.37}, "bond_angles_degrees": [99.8, 123.9, 134.1], "iao_charge": -0.76, "iao_charge_in_the_clean_stack": -0.81}], "distances_across_the_defect_angstrom": {"Si154–Hf48": 4.39}, "new_bonds_angstrom": {"Hf49–O250": 2.2, "O128–H262": 1.02, "O135–Si154": 1.61, "O135–Si169": 1.62, "Si159–O205": 1.64, "O229–H263": 0.98}, "broken_bonds_angstrom": {"Zr33–O118": 2.96, "Zr34–O115": 3.21, "Hf39–O128": 2.85, "Zr42–O197": 3.5, "Hf46–O98": 2.89, "Hf49–O205": 3.56, "Hf50–O135": 3.13, "O135–Si159": 3.32, "Si169–O242": 2.86}, "largest_move_of_a_host_atom_angstrom": {"within 5 Å": 2.03, "beyond": 0.73}, "included_correction_for_periodic_images_eV": 0.62, "near_atoms_angstrom": {"H262": [-0.31, 0.82, -1.1], "O242": [-1.49, 0.3, -0.4], "O197": [1.18, -1.03, 0.31], "O128": [0.48, 1.17, -1.64], "Si154": [-1.61, 0.54, 1.24], "Hf48": [2.05, -0.04, -1.12], "Si175": [0.43, -2.41, 0.63], "O237": [-0.73, 1.82, 1.7], "O250": [-0.98, -2.43, -0.22], "O141": [-1.38, -0.72, 2.16], "Zr44": [-2.02, -1.37, -1.75], "O240": [0.82, -0.06, 3.28], "Si166": [-0.24, -1.27, 3.17], "O193": [0.27, -2.57, 2.25], "O97": [-0.6, -1.0, -3.23], "O196": [-1.51, 3.07, -0.4], "O118": [2.22, -1.64, -2.23], "O135": [-3.18, 0.86, 1.31], "O241": [3.63, 0.59, 0.01], "O119": [-2.61, 0.54, -2.79], "Zr43": [0.32, 3.41, -1.79], "O105": [-1.31, 2.73, -2.99], "O107": [3.13, 0.65, -2.84], "Hf39": [-0.89, 0.95, -4.14], "H263": [-0.9, -4.11, 1.91], "Hf49": [-0.91, -4.49, -1.0], "Zr42": [2.64, -3.59, -1.58], "O106": [0.96, -3.87, -2.99], "Zr33": [0.34, -2.48, -4.35], "O229": [-1.35, -4.71, 1.29], "Hf37": [3.7, -1.21, -3.88], "O115": [0.0, 5.32, -2.12], "O80": [2.14, -1.83, -5.07], "O56": [-0.18, -1.27, -6.02], "O82": [-1.3, -3.58, -4.95], "O70": [-1.17, 2.55, -5.63], "Zr34": [-1.92, 4.31, -4.49], "O84": [-3.54, 3.14, -4.94], "Hf38": [1.47, 5.67, -3.94], "O61": [1.07, -4.2, -5.6], "O73": [-0.1, 4.98, -5.11], "O100": [-2.99, -5.59, -3.53], "O55": [-2.38, 5.42, -6.14]}}, {"charge": "+2", "net_spin_moment_mu_B": 0, "atoms": [{"atom": "H262", "bonds_angstrom": {"O229": 0.966}, "iao_charge": 0.41}, {"atom": "H263", "bonds_angstrom": {"Si154": 1.461}, "iao_charge": -0.19}, {"atom": "Si154", "bonds_angstrom": {"H263": 1.461, "O237": 1.605, "O141": 1.607, "O242": 1.682}, "bond_angles_degrees": [105.8, 105.8, 108.1, 111.1, 111.8, 113.7], "iao_charge": 1.56, "iao_charge_in_the_clean_stack": 1.77}, {"atom": "Hf48", "bonds_angstrom": {"O197": 1.972, "O128": 1.98, "O241": 2.059, "O118": 2.068, "O107": 2.107}, "iao_charge": 1.61, "iao_charge_in_the_clean_stack": 1.65}, {"atom": "Zr42", "bonds_angstrom": {"O243": 1.917, "O130": 2.056, "O132": 2.174, "O118": 2.185, "O106": 2.252, "O98": 2.387, "O199": 2.698}, "iao_charge": 1.65, "iao_charge_in_the_clean_stack": 1.64}, {"atom": "O197", "bonds_angstrom": {"Si175": 1.6, "Hf48": 1.972}, "bond_angles_degrees": [135.7], "iao_charge": -0.85, "iao_charge_in_the_clean_stack": -0.84}], "distances_across_the_defect_angstrom": {"Si154–Hf48": 4.25}, "new_bonds_angstrom": {"Zr42–O199": 2.7, "Hf49–O106": 2.45, "Si154–H263": 1.46, "O229–H262": 0.97}, "broken_bonds_angstrom": {"Zr42–O197": 2.96}, "largest_move_of_a_host_atom_angstrom": {"within 5 Å": 0.57, "beyond": 0.41}, "included_correction_for_periodic_images_eV": 0.19}, {"charge": "+1", "net_spin_moment_mu_B": 1, "atoms": [{"atom": "H262", "bonds_angstrom": {"O229": 0.964}, "iao_charge": 0.41}, {"atom": "H263", "bonds_angstrom": {"Si154": 1.456}, "iao_charge": -0.17}, {"atom": "Si154", "bonds_angstrom": {"H263": 1.456, "O237": 1.61, "O141": 1.612, "O242": 1.678}, "bond_angles_degrees": [105.9, 107.1, 107.5, 111.2, 111.3, 113.4], "iao_charge": 1.54, "iao_charge_in_the_clean_stack": 1.77}, {"atom": "Hf48", "bonds_angstrom": {"O197": 2.008, "O241": 2.03, "O128": 2.056, "O107": 2.151, "O118": 2.234}, "iao_charge": 1.44, "iao_charge_in_the_clean_stack": 1.65}, {"atom": "Zr41", "bonds_angstrom": {"O214": 2.081, "O121": 2.095, "O120": 2.116, "O92": 2.134, "O190": 2.161, "O107": 2.192}, "iao_charge": 1.44, "iao_charge_in_the_clean_stack": 1.62}, {"atom": "O241", "bonds_angstrom": {"Si165": 1.609, "Hf48": 2.03}, "bond_angles_degrees": [144.7], "iao_charge": -0.86, "iao_charge_in_the_clean_stack": -0.84}], "distances_across_the_defect_angstrom": {"Si154–Hf48": 4.27}, "new_bonds_angstrom": {"Zr31–O130": 2.7, "Zr42–O199": 2.37, "Hf49–O106": 2.43, "Si154–H263": 1.46, "O229–H262": 0.96}, "broken_bonds_angstrom": {"Zr41–O241": 3.29}, "largest_move_of_a_host_atom_angstrom": {"within 5 Å": 1.03, "beyond": 0.74}, "hirshfeld_spins": {"Zr41": 0.37, "Hf48": 0.36}, "hyperfine_couplings_MHz": [{"atom": "Hf48", "isotope": "Hf-177", "isotropic": 258.5, "principal_values": [247.5, 257.0, 271.1]}, {"atom": "Zr41", "isotope": "Zr-91", "isotropic": -120.9, "principal_values": [-153.4, -111.7, -97.5]}, {"atom": "O107", "isotope": "O-17", "isotropic": -16.2, "principal_values": [-27.2, -11.0, -10.4]}, {"atom": "O241", "isotope": "O-17", "isotropic": -11.4, "principal_values": [-26.6, -4.3, -3.4]}], "localised_orbitals": [{"eV": 3.28, "spin": "up", "filling": 1.0, "share_on_the_near_atoms": 0.42, "largest_shares": {"Zr41": 0.31, "Hf48": 0.29, "O241": 0.09, "O107": 0.08}}], "included_correction_for_periodic_images_eV": 0.09}, {"charge": "0", "net_spin_moment_mu_B": 0, "atoms": [{"atom": "H262", "bonds_angstrom": {"Hf48": 1.952, "Zr44": 2.003}, "bond_angles_degrees": [150.8], "iao_charge": -0.3}, {"atom": "H263", "bonds_angstrom": {"Si154": 1.464}, "iao_charge": -0.19}, {"atom": "Si154", "bonds_angstrom": {"H263": 1.464, "O237": 1.596, "O141": 1.61, "O242": 1.673}, "bond_angles_degrees": [105.4, 107.1, 109.5, 111.1, 111.7, 111.7], "iao_charge": 1.56, "iao_charge_in_the_clean_stack": 1.77}, {"atom": "Hf48", "bonds_angstrom": {"H262": 1.952, "O128": 2.033, "O197": 2.036, "O118": 2.05, "O241": 2.096, "O107": 2.213}, "iao_charge": 1.53, "iao_charge_in_the_clean_stack": 1.65}], "distances_across_the_defect_angstrom": {"Si154–Hf48": 4.06}, "new_bonds_angstrom": {"Zr44–H262": 2.0, "Hf48–H262": 1.95, "Hf49–O250": 2.42, "Si154–H263": 1.46}, "largest_move_of_a_host_atom_angstrom": {"within 5 Å": 0.42, "beyond": 0.15}, "localised_orbitals": [{"eV": 0.72, "spin": "both", "filling": 1.0, "share_on_the_near_atoms": 0.85, "largest_shares": {"H262": 0.39, "O128": 0.13, "O97": 0.09, "O250": 0.07}}], "included_correction_for_periodic_images_eV": 0.0}], "hydrogen's_vibrations_in_r²SCAN": {"charge": "+4", "stretches_with_only_that_bond's_atoms_moving_per_cm": [{"bond": "O229–H263", "length_angstrom": 0.978, "with_H": {"harmonic": 3503, "anharmonic_fundamental": 3272}, "with_D": {"harmonic": 2550, "anharmonic_fundamental": 2428}}], "harmonic_modes_of_its_H_with_all_other_atoms_held_per_cm": [541, 1093, 1201, 1237, 2342, 3400], "their_zero_point_energy_eV": {"H": 0.608, "D": 0.43}}, "higher_forms_with_the_passivant": {"charge +4": {"HSE06": [{"eV_higher": 0.2, "net_spin_moment_mu_B": 0, "new_bonds_angstrom": {"Hf49–O250": 2.22, "O135–Si154": 1.6, "O135–Si169": 1.62, "Si159–O205": 1.64, "O229–H263": 0.97, "O242–H262": 1.05}, "broken_bonds_angstrom": {"Zr33–O118": 2.87, "Zr34–O115": 3.13, "Zr42–O197": 3.44, "Hf46–O98": 2.92, "Hf49–O205": 3.5, "Hf50–O135": 3.11, "O135–Si159": 3.27, "Si169–O242": 2.97}}], "r²SCAN": [{"eV_higher": 0.14, "net_spin_moment_mu_B": 0, "new_bonds_angstrom": {"Hf49–O250": 2.22, "O135–Si154": 1.61, "O135–Si169": 1.62, "Si159–O205": 1.65, "O229–H263": 0.98, "O242–H262": 1.06}, "broken_bonds_angstrom": {"Zr34–O115": 3.0, "Zr42–O197": 3.41, "Hf46–O98": 2.97, "Hf49–O205": 3.48, "Hf50–O135": 3.11, "O135–Si159": 3.26, "Si169–O242": 2.98}}, {"eV_higher": 0.7, "net_spin_moment_mu_B": 0, "new_bonds_angstrom": {"Hf49–O250": 2.42, "O128–H262": 1.03, "O135–Si154": 1.62, "O135–Si169": 1.62, "Si159–O205": 1.65, "O250–H263": 0.97}, "broken_bonds_angstrom": {"Zr33–O118": 2.87, "Zr34–O115": 3.21, "Zr42–O197": 3.48, "Hf46–O98": 2.92, "Hf49–O205": 3.4, "Hf50–O135": 3.17, "O135–Si159": 3.3, "Si169–O242": 2.89}}, {"eV_higher": 0.93, "net_spin_moment_mu_B": 0, "new_bonds_angstrom": {"Hf49–O250": 2.3, "O135–Si154": 1.6, "O135–Si169": 1.62, "Si159–O205": 1.65, "O197–H262": 0.98, "O242–H263": 1.03}, "broken_bonds_angstrom": {"Zr33–O118": 2.84, "Zr34–O115": 3.15, "Zr42–O197": 3.46, "Hf46–O98": 3.01, "Hf49–O205": 3.44, "Hf50–O135": 3.13, "Hf50–O242": 2.91, "O135–Si159": 3.27, "Si169–O242": 3.01}}, {"eV_higher": 1.71, "net_spin_moment_mu_B": 0, "new_bonds_angstrom": {"Hf39–H263": 2.38, "Hf49–O250": 2.22, "O128–H263": 0.99, "O135–Si154": 1.61, "O135–Si169": 1.62, "Si159–O205": 1.64, "O242–H262": 0.99}, "broken_bonds_angstrom": {"Zr33–O118": 3.01, "Zr34–O115": 3.3, "Hf39–O128": 2.92, "Zr42–O197": 3.5, "Hf46–O98": 2.97, "Hf49–O205": 3.49, "Hf50–O135": 3.06, "O135–Si159": 3.27, "Si169–O242": 2.97}}]}, "charge +2": {"r²SCAN": [{"eV_higher": 0.46, "net_spin_moment_mu_B": 0, "new_bonds_angstrom": {"Zr42–O199": 2.6, "Si154–H263": 1.45, "O250–H262": 1.04}, "broken_bonds_angstrom": {"Zr42–O197": 3.26}}, {"eV_higher": 0.72, "net_spin_moment_mu_B": 0, "new_bonds_angstrom": {"Zr31–O130": 2.35, "Zr42–O199": 2.27, "Zr45–O135": 2.8, "Hf48–O121": 2.3, "Hf48–O243": 2.02, "Hf49–O106": 2.34, "Si154–H263": 1.45, "O229–H262": 0.97}, "broken_bonds_angstrom": {"Zr31–O117": 3.03, "Zr42–O197": 3.48, "Zr45–O225": 3.63, "Hf48–O128": 3.27}}, {"eV_higher": 0.98, "net_spin_moment_mu_B": 0, "new_bonds_angstrom": {"Hf48–O250": 2.43, "O128–H262": 0.98, "Si154–H263": 1.47}}, {"eV_higher": 1.41, "net_spin_moment_mu_B": 0, "new_bonds_angstrom": {"Zr31–O130": 2.64, "Zr42–O199": 2.24, "Zr43–O135": 2.22, "Hf48–O97": 2.19, "Hf49–O250": 2.29, "Si154–Si169": 2.22, "O196–H263": 0.97, "O241–H262": 0.97}, "broken_bonds_angstrom": {"Zr41–O241": 3.13, "Zr42–O197": 3.59, "Zr43–O196": 3.45, "Hf48–O241": 2.9, "Hf49–O115": 2.9, "Hf50–O196": 4.29, "Si169–O242": 2.65}}, {"eV_higher": 2.17, "net_spin_moment_mu_B": 0, "new_bonds_angstrom": {"Zr31–O130": 2.77, "Zr42–O199": 2.49, "Hf49–O250": 2.42, "Si154–Si169": 2.3, "O197–H262": 0.97, "O242–H263": 0.98}, "broken_bonds_angstrom": {"Zr42–O197": 3.61, "Si169–O242": 2.79}}, {"eV_higher": 2.43, "net_spin_moment_mu_B": 0, "new_bonds_angstrom": {"Zr31–O130": 2.76, "Zr42–O199": 2.33, "Hf49–O250": 2.27, "O128–H262": 1.02, "Si154–Si169": 2.28, "O241–H263": 0.98}, "broken_bonds_angstrom": {"Zr41–O241": 3.34, "Zr42–O197": 3.57, "Si169–O242": 2.7}}, {"eV_higher": 2.91, "net_spin_moment_mu_B": 0, "new_bonds_angstrom": {"Zr31–O130": 2.68, "Hf39–H263": 2.27, "Zr42–O199": 2.41, "Hf49–O250": 2.24, "O128–H263": 1.0, "Si154–Si169": 2.29, "O242–H262": 0.98}, "broken_bonds_angstrom": {"Zr33–O118": 3.0, "Zr42–O197": 3.84, "Si169–O242": 2.74}}]}, "charge +1": {"r²SCAN": [{"eV_higher": 0.04, "net_spin_moment_mu_B": 1, "new_bonds_angstrom": {"Zr31–O130": 2.77, "Zr42–O199": 2.44, "Hf49–O106": 2.4, "Si154–H263": 1.46, "O229–H262": 0.97}, "broken_bonds_angstrom": {"Zr42–O197": 2.93}}, {"eV_higher": 0.76, "net_spin_moment_mu_B": 1, "new_bonds_angstrom": {"Zr31–O130": 2.79, "Zr42–O199": 2.4, "O128–H262": 0.97, "Si154–H263": 1.46}, "broken_bonds_angstrom": {"Zr41–O241": 3.31}}, {"eV_higher": 1.17, "net_spin_moment_mu_B": 1, "new_bonds_angstrom": {"Zr44–H262": 2.31, "Hf48–H262": 2.16, "Si154–H263": 1.47}}]}, "charge 0": {"r²SCAN": [{"eV_higher": 0.33, "net_spin_moment_mu_B": 0, "new_bonds_angstrom": {"Zr31–O130": 2.46, "Zr42–O199": 2.45, "Zr43–H262": 2.06, "Hf48–H262": 2.01, "Si154–H263": 1.45}, "broken_bonds_angstrom": {"Zr42–O197": 2.99}}, {"eV_higher": 1.76, "net_spin_moment_mu_B": 0, "new_bonds_angstrom": {"Zr31–O130": 2.64, "Zr42–O199": 2.34, "Hf49–O106": 2.4, "Si154–H263": 1.45, "O229–H262": 0.97}, "broken_bonds_angstrom": {"Zr41–O241": 3.41}}, {"eV_higher": 2.07, "net_spin_moment_mu_B": 0, "new_bonds_angstrom": {"Zr31–O130": 2.76, "Zr42–O199": 2.42, "Hf49–O106": 2.38, "Si154–H263": 1.46, "O229–H262": 0.97}}, {"eV_higher": 2.34, "net_spin_moment_mu_B": 0, "new_bonds_angstrom": {"Zr31–O130": 2.77, "Zr42–O199": 2.41, "O128–H262": 0.97, "Si154–H263": 1.46}, "broken_bonds_angstrom": {"Zr41–O241": 3.42}}, {"eV_higher": 2.61, "net_spin_moment_mu_B": 0, "new_bonds_angstrom": {"Zr31–O130": 2.8, "Zr42–O199": 2.43, "Si154–H263": 1.46, "O250–H262": 1.04}, "broken_bonds_angstrom": {"Zr42–O197": 3.11}}]}}, "charges_tried_and_not_held_with_the_passivant": {"HSE06": {"+3": "an electron lay in the stack's own empty states, wholly or in part"}, "r²SCAN": {"+3": "an electron lay in the stack's own empty states, wholly or in part"}}, "run_times": ["r²SCAN relaxation in our DFT code, 43 runs (260 to 262 atoms): 140 to 1,984 s each on 16 vCPUs (AMD EPYC, AMD EPYC 9755, Intel Xeon, Intel Xeon 6975P-C).", "search of the defect's forms with the learned potential PET-MAD, 6 runs (260 to 262 atoms): 199 to 911 s each on 16 vCPUs (AMD EPYC, Intel Xeon).", "r²SCAN single point with a search for lower states in our DFT code, 4 runs (261 to 262 atoms): 239 to 355 s each on 16 vCPUs (AMD EPYC).", "r²SCAN rough single points on the proposed forms in our DFT code, 14 runs (260 to 262 atoms): 49 to 478 s each on 16 vCPUs (AMD EPYC, Intel Xeon).", "relaxations with a learned potential, and not DFT, 19 runs (260 to 262 atoms): 6 to 24 s each on one shared H100.", "r²SCAN relaxation in our DFT code, 38 runs (260 to 262 atoms): 15 to 37 s each on one H100.", "r²SCAN single point with a search for lower states in our DFT code, 9 runs (260 to 262 atoms): 16 to 26 s each on one H100.", "HSE06 relaxation in our DFT code, 3 runs (261 to 262 atoms): 552 to 1,864 s each on 16 vCPUs (AMD EPYC, Intel Xeon).", "HSE06 single point with a search for lower states in our DFT code, 4 runs (261 to 262 atoms): 48 to 51 s each on one H200.", "HSE06 relaxation in our DFT code, 9 runs (260 to 262 atoms): 23 to 47 s each on one H100.", "HSE06 single point with a search for lower states in our DFT code, 7 runs (260 to 262 atoms): 49 to 62 s each on one H100.", "HISS single point with a search for lower states in our DFT code, 8 runs (260 to 262 atoms): 69 to 101 s each on one H100.", "TASK single point with a search for lower states in our DFT code, 7 runs (260 to 262 atoms): 16 to 26 s each on one H100.", "TASK single point with a search for lower states in our DFT code (261 atoms): 261 s on 16 vCPUs (AMD EPYC).", "r²SCAN displacements of hydrogen in our DFT code (262 atoms): 1,564 s on 16 vCPUs (Intel Xeon 6975P-C).", "HSE06 relaxation in our DFT code (262 atoms): 53 s on one H200."]}